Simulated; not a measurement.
{"formula": "LiCaTmF6", "space_group": "P4_2nm", "property": "point defect", "of": {"defect": "F vacancy", "site": ["F", "4c", 0.2022, 0.2022, 0.5066]}, "method": {"name": "r²SCAN supercell at one k-point, searched from several starting structures in PBEsol, corrected for its size, and set against HSE06's band edges", "program": "VASP 6.6.1, with our DFT code for the band edges and the permittivity, and pydefect 0.10.1 for the correction", "known_error": "Seven anion vacancies' levels were 0.6 eV from measured ones on average; formation energies were 0.5 eV off for Schottky and Frenkel pairs, nearly all in halides, and a like calculation of neutral oxygen vacancies was 0.8 eV off."}, "notes": ["Aligned by the mean electrostatic potential, HSE06's valence-band top lies 1.05 eV below r²SCAN's, and its conduction-band bottom 0.35 eV above r²SCAN's, whose gap is 7.84 eV with the supercell's settings. The 4f electrons of Tm are held in the core, so any band edge, level or trapping that they would bring is left out. Unless it is said below, a deep level stays put while those edges move, so its depth changes by that edge's shift.", "The remaining notes are on the crystal's structure and ground state.", "Tm is calculated as trivalent, with its 4f electrons held in the core, so their moment and levels are left out. Its PAW file is pslibrary's, regenerated with an added f projector that was set by agreement with VASP.", "Tm's empty 4f level may really lie below the conduction band, and narrow the gap.", "The gap in r²SCAN is usually too narrow, unless a real 4f level lies inside it."], "caution": "Some of these results are doubtful; see the notes after them.", "values": {"host_band_gap_eV": 9.25, "stable_charges": [1, 0, -1], "further_charges_may_be_stable": true, "transition_levels": [{"charges": "+1/0", "above_valence_band_eV": 7.59, "below_conduction_band_eV": 1.66}, {"charges": "0/-1", "above_valence_band_eV": 8.34, "below_conduction_band_eV": 0.91}], "formation_energy_with_fermi_level_at_valence_band_top_eV": {"+1": -6.64, "0": 0.95, "-1": 9.29}, "formation_energy_with_fermi_level_in_mid_gap_eV": -2.02, "growth_for_these_energies": {"favours_the_defect": "most", "chemical_potentials_from_elements_at_0_K_eV": {"F": -6.12}, "in_equilibrium_with": ["the phases into which the crystal would decompose, in its place", "elemental Tm", "solid LiTmF₄ (structure by analogy)", "solid LiF from the Materials Project"]}, "opposite_growth": {"chemical_potentials_from_elements_at_0_K_eV": {"F": -1.09}, "in_equilibrium_with": ["the phases into which the crystal would decompose, in its place", "F₂ gas at 1000 K and 1 bar"], "adds_to_formation_energy_eV": 5.03}, "unpaired_electrons": {"+1": 0, "0": 1, "-1": 0}, "capture_of_a_carrier": {"charge_before": 0, "captures": "hole", "zero_phonon_line_eV": 7.59, "relaxation_energy_eV": 2.04, "mean_phonon_energy_meV": 37, "huang_rhys_factor": 54.9, "classical_barrier_to_nonradiative_capture_eV": 3.77, "emission_peak_if_radiative_eV": 5.55, "emission_width_at_300_K_eV": 0.83}}, "structure": {"cell": {"a": 4.992, "c": 10.065}, "sites": [["Li", "2a", 0, 0, 0], ["Ca", "2a", 0, 0, 0.3307], ["Tm", "2a", 0, 0, 0.6644], ["F", "4c", 0.1859, 0.1859, 0.8314], ["F", "4c", 0.1982, 0.1982, 0.1565], ["F", "4c", 0.2022, 0.2022, 0.5066]], "relaxed_in": "r²SCAN", "starting_structure": "a calculated one from the Alexandria database"}, "ground_state": {"method": "r²SCAN", "program": "our DFT code", "energy_above_hull_meV_per_atom": 112, "magnetic_order_without_4f_moments": "none"}, "notes_on_the_results": {"notes": ["Charges from +1 to −1 were calculated, in a supercell of 72 atoms whose images lie 10.0 Å apart. There, at one mean-value k-point, away from Γ, VASP relaxed eight defect structures with PBEsol, and then, with r²SCAN, the best at each charge that the defect held. A relaxation stops, often at its first step in the second functional, once it is predicted to gain under 4 meV more in the first or 8 meV in the second, and that gain is counted. One that runs out of steps may have up to 50 meV left. The size correction (after Kumagai and Oba) uses a static permittivity of 7.3 to 8.4 by axis. Of three sites it is on the one that is lowest at a charge of +1, by 0.00 and 0.21 eV in PBEsol. Its other charges were started only there, and on another site its levels may differ.", "At a charge of +1, its nearest Li (at first 2.10 Å away) moves about 0.35 Å outwards, its nearest Tm (at first 2.14 Å away) moves about 0.75 Å outwards, and its nearest Ca (at first 2.27 Å away) moves about 0.1 Å inwards. At a charge of 0, with one unpaired electron and 66% of the atoms' spin on one Tm, its nearest Li (at first 2.10 Å away) moves about 0.25 Å outwards, its nearest Tm (at first 2.14 Å away) moves about 0.25 Å outwards, and its nearest Ca (at first 2.27 Å away) moves about 0.15 Å inwards. At a charge of −1, its nearest Li (at first 2.10 Å away) moves about 0.15 Å outwards, its nearest Tm (at first 2.14 Å away) moves about 0.15 Å outwards, and its nearest Ca (at first 2.27 Å away) moves about 0.2 Å inwards.", "These energies put the crystal 112 meV per atom above its competing phases of other formulas, so it is taken as level with them, which narrows the chemical potentials' range or fixes them.", "At a charge of 0 the defect can capture a hole from the valence-band top, which frees 7.59 eV. The atoms then move, by 8.1 amu^½ Å in mass-weighted distance, and give 2.04 eV to phonons, so the emission peaks at 5.55 eV. Of that relaxation, 0.70 eV is the correction for the cell's size, mostly for the ions' polarisation beyond it. The motion and its forces are only those within the cell. By the forces that set off that motion, the phonons' mean energy is 37 meV, and so the Huang–Rhys factor is 55. That makes the band 0.65 eV wide at half its height in the cold, and 0.83 eV at 300 K. The two states' parabolas cross 3.8 eV up, which is the classical barrier to capture without light. Any error in HSE06's gap passes into these energies. Stiff modes rule the phonons' mean energy, so the Huang–Rhys factor is a lower bound. The hole is taken from its band's edge, though by this method it first traps itself in this crystal, by 2.21 eV, which would lower the zero-phonon line by as much. In our tests in GaN, this method's emission peaks were 0.15 to 0.9 eV too low.", "A separate search, for the crystal's doping limits, found this defect lower, with a formation energy at the valence-band top of 9.09 eV at a charge of −1 and 17.84 eV at −2, though perhaps on another site. So a stable charge or a level may be missing or wrong here.", "F₂ is taken as no richer than at 1000 K and 1 bar, and all else is at 0 K. With the Fermi level less than 6.64 eV above the valence-band top its energy is below zero, so it would form until it had pushed the Fermi level back. No growth is in equilibrium with so unstable a crystal. Its own atoms' chemical potentials are on average 0.11 eV higher than those that are used, and one element's may be many times that, which would shift the formation energies, but not the levels.", "By this method, the last electron at a charge of −1 is bound hardly more deeply, if at all, than one that traps itself in the perfect crystal, which gains 1.38 eV with its self-interaction avoided. So it may belong or pass to the host, and that charge may not be stable. HSE06 often makes so wide a gap too narrow, by a few tenths of an eV or, in the widest, by over 2 eV, so levels may lie further from one edge or both than is given, and one just inside the true gap may be missed. The edges' error also passes into the formation energies of charged states, and of those with a shallow or localised carrier."]}, "run_times": {"this_property": ["Our DFT code, r²SCAN single point (18 atoms, 75 k-points): 27 s on 4 vCPUs (Intel Xeon).", "Our DFT code, HSE06 single point (18 atoms, 18 k-points): 24 s on 16 vCPUs (Intel Xeon).", "Our DFT code, r²SCAN single point with band energies (18 atoms, 64 k-points, bands at 4 k-points): 14 s on 4 vCPUs (Intel Xeon).", "Our DFT code, r²SCAN DFPT Γ-point phonons, permittivity and Born charges with their ground state (18 atoms, 75 k-points): 9.6 min on 16 vCPUs (Intel Xeon).", "pydefect, finite-size charge corrections, 9 runs: 2 to 3 s each on 4 vCPUs (Intel Xeon), summing to 20 s.", "Its runs, timed or not, include those on the perfect crystal, and any on an element, but not those behind its hull of competing phases."]}}